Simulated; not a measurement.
{"material": "amorphous Fe₅₉Co₂₁Zr₁₃Ga₇", "nominal_atomic_percent": {"Co": 21.0, "Fe": 59.0, "Ga": 7.0, "Zr": 13.0}, "how_its_cells_were_made": "The learned potential PET-OMat-S 1.0 cooled 4 melts of about 100 atoms (starting temperature 1600 to 1800 K) at 12 to 14 K/ps, with its pressure corrected to DFT's, to 45% of their starting temperature, and then to 300 K in a few ps. VASP, in r²SCAN at one k-point, with collinear spin from a ferromagnetic start, then relaxed each glass's atoms and volume at 0 K. So fast a quench leaves more disorder than a real glass has, and the composition may really crystallise or unmix.", "cell": "Number 1 of 4. One cell's values scatter about the glass's.", "atoms_in_the_cell": {"Co": 21, "Fe": 59, "Ga": 7, "Zr": 13}, "structure": {"method": "A learned potential's quench, relaxed in r²SCAN by VASP.", "cubic_cell_side_angstrom": 11.005, "positions_angstrom": {"Co": [[7.6, 8.6, 10.84], [2.54, 2.94, 6.91], [11.0, 10.88, 5.53], [2.57, 6.84, 9.32], [4.09, 10.12, 5.22], [0.63, 4.02, 7.59], [3.52, 9.88, 0.24], [10.46, 8.33, 3.89], [1.77, 9.17, 9.43], [4.4, 2.38, 8.24], [8.65, 1.97, 2.9], [5.67, 3.26, 4.19], [0.68, 10.26, 2.87], [7.97, 10.32, 9.04], [2.69, 7.68, 0.43], [1.02, 6.99, 4.96], [0.71, 4.71, 5.21], [0.41, 7.2, 10.94], [3.73, 2.93, 2.45], [7.92, 3.34, 5.03], [6.45, 8.41, 8.59]], "Fe": [[2.31, 0.99, 4.26], [9.92, 4.81, 0.21], [4.86, 0.7, 1.03], [6.81, 4.35, 0.2], [4.58, 5.49, 4.42], [9.37, 0.93, 9.87], [10.05, 9.33, 10.13], [10.15, 6.05, 7.2], [6.17, 2.65, 1.7], [10.57, 8.42, 6.16], [2.37, 8.49, 6.97], [7.93, 10.91, 0.62], [10.93, 1.35, 3.38], [0.42, 7.67, 8.39], [9.59, 3.8, 6.43], [9.3, 1.5, 5.38], [6.42, 6.65, 1.31], [9.39, 5.92, 4.9], [0.04, 2.75, 10.44], [2.2, 2.51, 9.37], [8.8, 8.27, 8.03], [7.54, 6.06, 7.57], [4.02, 6.98, 2.11], [8.74, 6.77, 0.77], [8.34, 7.52, 3.08], [8.17, 7.83, 5.61], [4.81, 6.48, 8.53], [3.31, 4.52, 8.93], [3.41, 7.72, 4.41], [1.63, 7.88, 2.57], [8.6, 2.57, 0.61], [2.43, 5.6, 3.52], [6.55, 2.82, 6.94], [3.12, 9.9, 2.62], [10.32, 0.5, 1.05], [10.62, 3.11, 1.73], [10.67, 10.09, 7.93], [1.44, 3.35, 3.19], [4.61, 5.59, 10.8], [5.01, 4.79, 2.05], [3.82, 0.61, 9.72], [0.66, 5.28, 9.41], [3.2, 3.5, 4.77], [5.03, 7.89, 10.67], [7.0, 6.42, 9.87], [1.18, 9.63, 0.69], [8.5, 10.2, 6.47], [4.01, 9.0, 8.73], [10.06, 3.59, 4.03], [4.31, 3.06, 10.94], [6.01, 7.23, 3.67], [4.77, 4.43, 6.66], [4.47, 1.73, 5.85], [4.51, 0.91, 3.52], [8.18, 1.28, 7.61], [0.72, 2.36, 5.46], [6.88, 1.1, 5.16], [5.8, 10.15, 10.26], [9.49, 6.6, 9.55]], "Ga": [[1.71, 9.43, 4.8], [5.91, 4.32, 8.9], [6.49, 9.64, 4.78], [0.93, 0.35, 9.89], [6.77, 0.59, 2.73], [10.0, 8.76, 1.52], [6.89, 5.45, 5.29]], "Zr": [[5.74, 10.87, 7.45], [6.56, 1.73, 9.92], [2.06, 1.34, 1.27], [5.3, 7.64, 6.3], [9.0, 10.34, 3.66], [8.81, 3.89, 9.02], [10.82, 5.91, 2.53], [2.46, 0.2, 7.22], [10.8, 1.72, 7.8], [7.88, 4.69, 2.64], [2.51, 5.87, 6.69], [5.8, 9.21, 1.96], [2.13, 4.73, 0.7]]}}, "density": {"method": "The volume that VASP's r²SCAN gave after the learned potential's quench.", "known_error": "Against 31 measured amorphous metals it was 3% high on average, and its root-mean-square error in a change was 9%.", "g_per_cm3": 7.73}}